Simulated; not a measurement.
{"film": "amorphous SiOCN with 11% H", "guest": "Ta", "charge": "+1", "method": "Plane-wave PAW DFT in our DFT code, at Γ, in fixed periodic cells with one added atom of the guest. Many starts were proposed by a learned potential, and r²SCAN found every structure here, with a cutoff of 330 eV, coarse grids and a held total spin. Energies are single points at those structures, with a free spin and the program's search for lower electronic states, in r²SCAN, r²SCAN+rVV10 and PBEsol at 570 eV, and in HSE06 and DD-PBE0 at 510 eV. (The cutoffs are smooth, and the program's warnings quote their upper ends, 10% higher.) Another method may prefer another site, spin or path than r²SCAN's. DD-PBE0 is PBE0 with 1/ε∞ of exact exchange, here 0.36. A full shell with a wide gap was tested for a magnetic state only in r²SCAN. There is no spin–orbit coupling, and no thermal or zero-point term. A cell's highest filled and lowest empty Kohn–Sham levels are given where they lie at the guest, shifted for its images, which can put them outside the gap.", "cells": "The film is modelled by 5 periodic cells, with no surface, which were chosen from 12 for a low energy and a wide gap. Each was built from chosen groups, with no dangling bond, by Wooten, Winer and Weaire's bond switching on our own rough springs, at a chosen 2.25 g/cm³, so its chemistry is assumed, and a deposited film has more defects. The learned potential PET-MAD-S 1.6 then relaxed each, with or without a brief anneal, and kept whichever of 40 or more local disturbances lowered it, and r²SCAN+rVV10 relaxed it to zero stress. This record uses 3 of them.", "check_against_measurements": "This film and charge haven't been checked. In the method's main check, which it missed, singly charged ions' barriers in SiO₂ and As₂Se₃ were about a quarter too low. Six looser comparisons were from 56% too low to 31% too high, and four disputed or doubtful measurements were missed by factors of 2 to 9.", "known_errors": "Cells' barriers scatter by a median 21% of their mean. A missed chain leaves a barrier too high, and a missed site too low. Searched twice as hard from another seed, 11 barriers under 2.8 eV moved by a mean of 7% (37% at worst). Higher ones are usually too high: 11 moved by a mean of 12% (39% at worst), mostly downwards. The RPA, at r²SCAN's structures, differed from 113 full shells' barriers by a mean of 4%, and VASP's r²SCAN from 14 barriers by 1%. In cells four times as large, 9 barriers at charge +1 moved by a mean of 1.4%, and 3 other saddles weren't found again. Real films have rarer and deeper traps, and other defects, than a few small cells do.", "film_alone": {"atoms_in_a_cell": {"Si": 40, "O": 40, "N": 18, "C": 10, "H": 14}, "density_g_per_cm3": 2.35, "r²SCAN_permittivity_at_Γ_as_a_median_of_three_cells": {"static": 4.79, "optical": 2.75}, "gap_at_Γ_eV": {"r²SCAN": 4.75, "r²SCAN+rVV10": 4.66, "PBEsol": 4.15, "HSE06": 5.63, "DD-PBE0": 7.36}}, "definitions": "A cell's barrier is the highest top on the lowest chain of hops found that takes the guest from its lowest site to a site at least 10 Å away, and counts from the lowest site. The search, in r²SCAN, pulled the guest from the low sites in many directions, ran elastic bands between some of them, converged the saddles that mattered, and relaxed to both sides of each. The other methods were run only at the first site and r²SCAN's one or two highest tops, so they can miss their own highest. It's that atom's own barrier, with no field and no other defect. The charge is the whole cell's, and the barrier has no correction for its images. The film's strain energy is that of its atoms as they stand, with the guest taken away, over the untouched film. Its lasting change compares the last site with the first, each emptied and relaxed. Two of the film's atoms count as bonded up to 0.33 Å over their covalent radii's sum, unless both are Si, Ge, B or P and they share two or more N, O or C neighbours. A bond is listed as broken or made only if their distance also changes by over 0.5 Å, and a metal's contacts with metals, Si or Ge aren't listed.", "this_charge's_mean_energy_over_the_stablest_at_mid-gap_eV": {"r²SCAN": 0.33, "HSE06": 0.14}, "methods_spread_percent_of_r²SCAN's": 14, "methods_agree_on_the_cells'_order": true, "rates": {"about": "log₁₀ of the rate a second of such a move, from each method's mean barrier, with an assumed prefactor of 10¹³ a second, no field, and the film and the charge unchanged. An error of 0.2 eV is 1.5 powers of ten at 400 °C.", "100 °C": {"r²SCAN": -35.2, "r²SCAN+rVV10": -35.1, "PBEsol": -31.0, "HSE06": -35.9, "DD-PBE0": -37.9, "r²SCAN's_slowest_and_fastest_cells": [-43.1, -27.1]}, "400 °C": {"r²SCAN": -13.7, "r²SCAN+rVV10": -13.7, "PBEsol": -11.4, "HSE06": -14.1, "DD-PBE0": -15.2, "r²SCAN's_slowest_and_fastest_cells": [-18.1, -9.2]}}, "by_cell": {"cell 2": {"search": "8 paths that a learned potential proposed, 857 pulls (303 of them drawing together atoms of the film that had lost a bond) and 18 bands met 297 sites and 71 converged saddles, in 28,949 force calls, of which the last 7,277 gained little or nothing.", "r²SCAN": {"lowest_site": {"film's_bonds_changed": {"broken": {"N–H": 2}}, "neighbours_Å": "H 1.74, H 1.75, N 1.98, N 2.01, O 2.27, O 2.38", "guest's_Bader_charge_e": 2.48, "cell's_moment_μB": 0, "lowest_empty_level": {"over_the_film's_valence_edge_eV": 1.66, "share_on_the_guest": 0.57}, "film's_strain_energy_eV": 10.7}, "highest_top": {"distance_from_the_lowest_site_Å": 8.7, "film's_bonds_changed_since_then": {"broken": {"Si–C": 3}, "made": {"Si–O": 1, "N–H": 2}}, "guest's_Bader_charge_e": 1.87, "cell's_moment_μB": 0, "highest_filled_level": {"over_the_film's_valence_edge_eV": 0.36, "share_on_the_guest": 0.24}, "lowest_empty_level": {"over_the_film's_valence_edge_eV": 2.33, "share_on_the_guest": 0.42}, "film's_strain_energy_eV": 10.72}, "hops": [{"top_eV": 2.55, "neighbours_at_the_top_Å": "H 1.86, N 1.98, N 2.24, O 2.27", "next_site_eV": 1.27, "guest_moves_Å": 1.9, "film's_largest_move_Å": 3.3, "lesser_sites_passed": 2}, {"top_eV": 3.04, "next_site_eV": 0.93, "neighbours_there_Å": "H 1.74, H 1.74, N 1.91, C 2.19, N 2.49", "guest_moves_Å": 1.3, "film's_largest_move_Å": 2.3, "lesser_sites_passed": 2}, {"top_eV": 3.51, "neighbours_at_the_top_Å": "H 1.74, H 1.87, C 2.07, H 2.11, O 2.20", "next_site_eV": 1.3, "neighbours_there_Å": "H 1.73, H 1.77, N 2.09, O 2.20, C 2.24, O 2.27, N 2.42, C 2.52", "guest_moves_Å": 3.0, "film's_largest_move_Å": 1.9, "lesser_sites_passed": 2}, {"top_eV": 2.87, "next_site_eV": 0.41, "guest_moves_Å": 0.2, "film's_largest_move_Å": 2.7, "lesser_sites_passed": 3}, {"top_eV": 3.52, "next_site_eV": 1.46, "guest_moves_Å": 2.3, "film's_largest_move_Å": 2.0, "lesser_sites_passed": 2}, {"top_eV": 3.58, "next_site_eV": 2.53, "neighbours_there_Å": "C 1.96, C 2.30, Si 2.40, O 2.43, Si 2.46, O 2.49, N 2.65, N 2.93", "guest_moves_Å": 2.1, "film's_largest_move_Å": 2.7, "lesser_sites_passed": 1}], "film's_bonds_changed_at_the_end": {"broken": {"Si–C": 3}, "made": {"Si–O": 1, "N–H": 2}}, "lasting_change_in_the_film_eV": 1.11}}}, "doubts": ["Some of these results are doubtful; see the notes after them."], "notes_on_the_results": {"doubts": ["In cell 1 the guest leaves the film damaged, so a lower way probably exists, which may be a collective one.", "In cell 2 the guest leaves the film damaged, so a lower way probably exists, which may be a collective one."]}, "run_times": ["further relaxations at one charge, in r²SCAN at the searches' cutoff, in our DFT code, 3 runs (123 atoms): 117 to 194 s each on one H100.", "a stretch of the search for hops, in r²SCAN at the searches' cutoff, in our DFT code, 10 runs (123 atoms): 414 to 3,819 s each on one H100.", "searches for saddles and their ends with a learned potential, and not DFT, 8 runs (123 atoms): 342 to 912 s each on one shared H100.", "saddles from proposed paths, in r²SCAN at the searches' cutoff, in our DFT code, 4 runs (123 atoms): 249 to 571 s each on one H100.", "single points in r²SCAN, with the search for lower states, in our DFT code, 13 runs (122 to 123 atoms): 96 to 1,544 s each on 8 vCPUs (AMD EPYC 9755).", "single points in r²SCAN, then r²SCAN+rVV10, then PBEsol, with the search for lower states, in our DFT code, 8 runs (123 atoms): 216 to 498 s each on 8 vCPUs (AMD EPYC 9755).", "single points in HSE06, then DD-PBE0, with the search for lower states, in our DFT code, 8 runs (123 atoms): 31 to 54 s each on one H100.", "relaxations of the film with the guest taken out, in r²SCAN at the searches' cutoff, in our DFT code, 4 runs (122 atoms): 229 to 553 s each on 4 vCPUs (AMD EPYC, AMD EPYC 9755).", "bands that could complete a lower chain, in r²SCAN at the searches' cutoff, in our DFT code, 2 runs (123 atoms): 27 to 82 s each on one H100."]}